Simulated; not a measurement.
{"material": "amorphous Si₇₂Ca₁₆P₆Ti₆ oxide", "nominal_atomic_percent": {"Ca": 5.57, "O": 65.16, "P": 2.09, "Si": 25.09, "Ti": 2.09}, "how_its_cells_were_made": "The learned potential PET-MAD-S 1.6 cooled 6 melts of about 100 atoms (starting temperature 4100 to 4500 K) at 91 to 98 K/ps, with its pressure corrected to DFT's, to 45% of their starting temperature, and then to 300 K in a few ps. VASP, in r²SCAN+rVV10 without spin, then relaxed each glass's atoms and volume at 0 K. Springs kept the hot anions from pairing. So fast a quench leaves more disorder than a real glass has, and the composition may really crystallise or unmix.", "cell": "Number 2 of 6. One cell's values scatter about the glass's.", "atoms_in_the_cell": {"Ca": 5, "O": 64, "P": 2, "Si": 25, "Ti": 2}, "structure": {"method": "A learned potential's quench, last relaxed in r²SCAN+rVV10 by our DFT code.", "cubic_cell_side_angstrom": 11.221, "positions_angstrom": {"Ca": [[2.63, 6.95, 10.82], [6.25, 2.88, 6.96], [5.58, 6.96, 9.73], [3.6, 0.73, 6.08], [6.23, 6.47, 4.35]], "O": [[9.31, 2.41, 2.38], [7.04, 1.84, 1.06], [7.69, 6.15, 2.46], [9.9, 7.12, 1.7], [9.58, 2.12, 9.3], [10.5, 1.99, 5.53], [9.41, 9.02, 11.18], [9.89, 4.77, 9.65], [10.4, 0.42, 7.5], [2.72, 3.22, 9.38], [3.18, 9.1, 2.13], [1.84, 8.68, 4.29], [5.53, 1.45, 5.43], [1.7, 2.45, 6.81], [1.5, 2.14, 4.13], [9.55, 5.52, 6.17], [2.9, 4.83, 7.26], [5.54, 9.94, 1.94], [5.03, 7.38, 2.8], [9.7, 4.65, 3.71], [4.3, 9.66, 4.6], [1.5, 1.01, 1.45], [7.09, 10.19, 11.12], [0.16, 6.59, 4.45], [10.22, 0.49, 0.88], [6.68, 10.31, 5.05], [6.52, 4.36, 1.21], [8.31, 3.81, 7.77], [8.94, 10.81, 9.37], [6.92, 4.75, 5.82], [7.63, 8.51, 1.91], [3.31, 7.11, 8.68], [0.32, 2.62, 11.04], [9.4, 10.74, 5.19], [4.91, 10.27, 6.89], [8.19, 11.01, 2.11], [4.56, 8.03, 0.19], [0.29, 0.36, 9.95], [0.23, 4.04, 1.91], [9.91, 7.12, 8.85], [7.61, 6.31, 7.83], [0.88, 6.0, 8.42], [7.49, 3.4, 10.16], [4.17, 2.47, 7.4], [0.51, 4.26, 5.38], [8.63, 8.56, 6.91], [0.06, 0.09, 3.41], [0.26, 9.25, 1.37], [4.97, 2.8, 10.89], [9.64, 9.03, 3.27], [7.99, 1.24, 6.27], [7.37, 1.46, 3.73], [8.99, 4.6, 1.08], [2.03, 7.09, 6.32], [2.63, 11.18, 3.7], [5.81, 8.08, 5.87], [11.06, 8.64, 5.91], [0.21, 7.37, 10.7], [7.47, 6.27, 11.09], [8.43, 7.41, 4.38], [7.64, 8.46, 9.27], [0.86, 5.18, 10.76], [4.2, 5.26, 10.43], [2.62, 3.69, 0.69]], "P": [[5.43, 9.5, 5.71], [7.65, 5.45, 1.09]], "Si": [[0.34, 1.07, 0.23], [1.02, 3.91, 0.48], [8.11, 5.13, 6.8], [9.59, 0.79, 6.14], [6.48, 3.07, 0.17], [1.43, 0.87, 3.09], [8.89, 3.57, 9.29], [10.59, 8.11, 0.61], [10.57, 5.28, 4.92], [0.74, 2.69, 5.49], [10.14, 0.62, 9.08], [9.89, 3.93, 2.28], [2.86, 3.29, 7.75], [8.55, 7.6, 8.2], [6.89, 0.73, 5.09], [8.29, 9.62, 10.21], [1.0, 7.73, 5.28], [11.0, 6.05, 9.62], [7.06, 9.93, 1.49], [4.67, 8.49, 1.73], [3.66, 3.78, 10.63], [2.32, 6.3, 7.73], [2.99, 9.57, 3.64], [8.71, 7.64, 2.76], [8.02, 1.44, 2.27]], "Ti": [[10.32, 10.39, 2.22], [9.38, 8.9, 5.3]]}}, "density": {"method": "The volume that VASP's r²SCAN+rVV10 gave after the learned potential's quench.", "known_error": "It was 4% from the measured density (root mean square) in 45 oxide glasses and dense films.", "g_per_cm3": 2.45}, "thermal_conductivity": {"method": "Calculated by the harmonic theory of Allen and Feldman, in r²SCAN+rVV10 without spin, by our plane-wave PAW DFT code. That relaxed the cell's atoms again at its volume, to 0.003 eV/Å, and found its force constants by perturbation theory, at 500 eV and Γ. They were interpolated to 4×4×4 wavevectors, with the long-ranged forces of the Born charges. A mode's diffusivity sums its couplings to the others by the heat flux, and we gave that sum's delta function a Gaussian's standard deviation of 1.5 meV, which is four spacings of the lower half of the modes. The modes have Bose–Einstein statistics, and the structure is frozen at every temperature. Anharmonicity, the long free paths of sound waves, any electrons' heat and a film's interfaces are left out.", "known_error": "It usually reads low, and it failed its check on films. For about 55 bulk oxide glasses at room temperature, it gave a median 0.8 of the measured value, and 0.65 to 1.1 for eight in ten. About a quarter of those were measured as diffusivities, which we multiplied by our own heat capacities. For 19 oxide and nitride films the median was 0.8 too, but that range was 0.5 to 1.6, and it predicted the changes between one laboratory's films no better than assuming none. In–Zn and In–Ga–Zn oxides read 0.45 to 0.75, and no oxide of Hf or Zr could be checked. Other temperatures are nearly unchecked, and the cold values can be much lower still, as Si₃N₄'s was at 100 K.", "at_300_k_w_per_m_k": 0.82, "along_x_y_and_z_at_300_k_w_per_m_k": [0.773, 0.83, 0.858], "by_temperature_w_per_m_k": {"100 K": 0.396, "150 K": 0.559, "200 K": 0.674, "250 K": 0.757, "300 K": 0.82, "400 K": 0.907, "500 K": 0.961, "600 K": 0.997}}, "dielectric_response": {"method": "Perturbation theory in r²SCAN+rVV10 by our DFT code, on a shifted 2×2×2 mesh, with the ions' part from the harmonic modes at Γ. One soft mode can dominate that part in a cell.", "known_error": "These weren't themselves checked against measurements. In 356 oxide cells both constants were a median 2% above those of a method in VASP, whose static constant erred by about 25% against measured oxides. That one was 1.6 to 1.8 times too high for five of nine films with much La or Zr, and only 0.4 to 0.6 of the four highest measured constants, those of Nb₂O₅, SrTa₂O₆, LaLuO₃ and a bismuth borate.", "electronic_dielectric_constant": 2.39, "static_dielectric_constant": 5.29, "mean_born_charges_e": {"Ca": 2.34, "O": -1.69, "P": 3.36, "Si": 3.27, "Ti": 3.93}}, "run_times": ["r²SCAN+rVV10 relaxation, perturbation theory with a field and Allen–Feldman sums in our DFT code (98 atoms): 504 s on 16 vCPUs (AMD EPYC)."]}